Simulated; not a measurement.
{"formula": "Sc6Co2Rh", "space_group": "Immm", "property": "a calculation that gave no result", "of": {"calculation": "a calculation of field gradients", "settings": {"element": "Sc", "spin_orbit": false}}, "method": {"name": "a calculation of field gradients, for the crystal as relaxed in r²SCAN", "program": "dft"}, "notes": ["The remaining notes are on the crystal's structure and ground state.", "r²SCAN puts the magnetic metals Cr, Fe and Co too low in energy beside many of their compounds, so one that has been made can seem unstable, most of all where that element is among its competing phases.", "r²SCAN can give a metal moments that are too large, or that the real one lacks, and can choose the wrong order."], "structure": {"cell": {"a": 8.623, "b": 8.91, "c": 8.791}, "sites": [["Sc", "8l", 0, 0.1938, 0.1738], ["Sc", "8m", 0.308, 0, 0.2587], ["Sc", "8n", 0.3204, 0.2604, 0], ["Co", "4e", 0.1535, 0, 0], ["Co", "4i", 0, 0, 0.3803], ["Rh", "2b", 0, 0.5, 0.5], ["Rh", "2d", 0.5, 0, 0.5]], "relaxed_in": "r²SCAN", "starting_structure": "a calculated one from the Alexandria database"}, "ground_state": {"method": "r²SCAN", "program": "dft", "energy_above_hull_meV_per_atom": 41, "magnetic_order": "antiferromagnetic"}, "notes_on_the_results": {"notes": ["The electrons settled in another state when they were calculated again."]}, "run_times": {"this_calculation": ["r²SCAN single point with electric field gradients, 4 runs (36 atoms, spin-polarised): from 2.6 min (96 k-points) to 7.1 min (150 k-points) on 16 vCPUs, summing to 16 min.", "r²SCAN single point with electric field gradients (36 atoms, 96 k-points, spin-polarised): 28 min on 32 vCPUs (AMD EPYC).", "r²SCAN single point with electric field gradients, with its SCF unconverged (36 atoms, 150 k-points, spin-polarised): 19 min on 16 vCPUs (Intel Xeon).", "Together these used 24 vCPU-hours."]}}